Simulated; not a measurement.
{"formula": "Al3O3(PO4)", "space_group": "R3m", "property": "large polarons", "method": {"name": "r²SCAN, by Fröhlich's model and Feynman's solution of it, from the band masses, the Born charges and the vibrations at Γ", "program": "dft", "known_error": "In our tests on six simple semiconductors and halides, the electrons' coupling lay within 20% of the value that follows from measurements in five (listed by Devreese, arXiv:cond-mat/0004497) and was half of it in CuCl (whose measured phonon we took from memory), and holes, edges of d or f bands and compounds of Pb, Bi or Po weren't tested."}, "notes": ["Masses are in electron masses, at the polar phonons' energy from each band edge, and α is the Fröhlich coupling. The model leaves out short-range forces, which can trap a carrier whatever its α.", "Here k is in the reciprocal vectors of the cell that is given.", "The remaining notes are on the crystal's structure and ground state.", "The gap in r²SCAN is typically 20 to 30% too narrow, by our tests."], "structure": {"cell": {"a": 7.701, "c": 6.509}, "sites": [["Al", "9b", 0.1272, 0.8728, 0], ["P", "3a", 0, 0, 0.5832], ["O", "3a", 0, 0, 0.8266], ["O", "9b", 0.2063, 0.7937, 0.7723], ["O", "9b", 0.2245, 0.7755, 0.188]], "relaxed_in": "r²SCAN", "starting_structure": "a calculated one, made by putting other elements into a structure from the Materials Project or the Crystallography Open Database and relaxing it with the learned potential PET-OMat"}, "values": {"electron_frohlich_coupling": 1.74, "electron_polaron_binding_meV": 174, "electron_polaron_mass_m_e": 0.62, "hole_frohlich_coupling": 4.67, "hole_polaron_binding_meV": 486, "hole_polaron_mass_m_e": 13, "mean_longitudinal_polar_phonon_meV": 97}, "ground_state": {"method": "r²SCAN", "program": "dft", "energy_above_hull_meV_per_atom": 18, "magnetic_order": "none"}, "notes_on_the_results": {"notes": ["ε∞ is 2.78 and ε₀ is 7.04, and 1/ε∞ − 1/ε₀, as a mean over directions, is 0.218. The longitudinal polar modes that screen most lie between 57 and 157 meV.", "Electrons, at Γ: the conductivity mass is 0.45, and α uses ⟨√m⟩² = 0.44. Summed over the polar modes, α is 1.74, and with a mean phonon of 97 meV the length √(ħ/2mω) is 9.4 Å. The polaron is bound by 174 meV, and its mass is 0.62.", "Holes, at the zone-boundary point k = (0.5, 0, 0.5): the conductivity mass is 3.5, and α uses ⟨√m⟩² = 3.1. Summed over the polar modes, α is 4.67, and with a mean phonon of 97 meV the length √(ħ/2mω) is 3.5 Å. The polaron is bound by 486 meV, and its mass is 13. By direction and band, the masses run from about 2.0 to 6.6 or more, so one mass stands for them only roughly. So heavy a carrier, with so short a length, may really be a small polaron, which this model doesn't describe. The band is no ellipsoid, and by a rough estimate its warping could change the polaron's mass by a tenth to a fifth. Another valley at Γ, 0.09 eV further from the gap, is left out.", "Each band within 0.12 eV of an edge is calculated out to 0.4 Å⁻¹ from it, and interpolated smoothly between the calculated directions. The conductivity mass is from the carriers' mean squared speed in those bands, by Boltzmann's weights. Their kT is set to two fifths of the phonons' energy, so that a parabolic band's current would be carried at that energy.", "For the coupling and the range of masses, a band is taken as a parabola in each direction, which understates α and the polaron's mass where it flattens further out. Where it doesn't reach the phonons' energy, the parabola is fitted where it comes nearest to that, and is rough. In the coupling, a split-off band counts by its Boltzmann factor at 300 K, or is left out if it's over 0.04 eV away and flat in some direction. A polaron's mass is the conductivity mass times the factor that Feynman's whole solution gives for the ellipsoid that best fits its band."]}, "run_times": {"this_property": ["r²SCAN DFPT Γ-point phonons, permittivity and Born charges with their ground state (11 atoms, 100 k-points, further k-points of its own for the field's response): 18 s on 16 vCPUs (AMD EPYC).", "r²SCAN single point with band energies, 4 runs (11 atoms, 100 k-points): from 6 s (bands at 3 k-points) to 17 s (bands at 98 k-points) on 4 vCPUs, summing to 42 s.", "Together these used 7.6 vCPU-minutes."]}}